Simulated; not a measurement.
{"formula": "Ca2HgSn", "space_group": "Fm-3m", "property": "band gap", "method": {"name": "HSE06, without phonons or spin–orbit coupling, but for the values that name the coupling", "program": "dft", "known_error": "In our tests on 27 semiconductors to which it gave under 1 eV, HSE06 missed the measured gap by 0.2 eV on average."}, "notes": ["The change that spin–orbit coupling makes to the gap is from HSE06 made self-consistent with it.", "The gap with the coupling is the one to compare with measurement.", "In our tests on 16 gaps under 4 eV, HSE06 with the coupling was 0.2 eV narrower than measured on average, and it can be 1 eV narrower in an ionic crystal."], "caution": "Some of these results are doubtful; see the notes after them.", "values": {"band_gap_eV": 0.25, "gap_type": "direct", "valence_top_at": "L", "conduction_bottom_at": "L", "least_direct_gap_eV": 0.25, "band_gap_with_spin_orbit_eV": 0.05, "gap_type_with_spin_orbit": "indirect", "least_direct_gap_with_spin_orbit_eV": 0.11}, "structure": {"cell": {"a": 7.647}, "sites": [["Ca", "8c", 0.25, 0.25, 0.25], ["Hg", "4a", 0, 0, 0], ["Sn", "4b", 0.5, 0.5, 0.5]], "relaxed_in": "r²SCAN", "starting_structure": "a calculated one from the Open Quantum Materials Database"}, "ground_state": {"method": "r²SCAN", "program": "dft", "energy_above_hull_meV_per_atom": 0, "band_gap_eV": 0.15, "band_gap_with_spin_orbit_eV": 0.0, "magnetic_order": "none"}, "notes_on_the_results": {"notes": ["In so narrow a gap the coupling may have inverted the bands, which this calculation doesn't check.", "The remaining notes are on the crystal's structure and ground state.", "Spin–orbit coupling takes the ground state's density of states at the Fermi level from 0.00 to 0.03 per eV per atom."]}, "run_times": {"this_property": ["HSE06 single point with band energies, 6 runs (4 atoms, 5×5×5 k-mesh): from 9 s (bands at 4 k-points) to 14 s (bands at 7 k-points) on 16 vCPUs (Intel Xeon), summing to 66 s.", "HSE06+SOC single point with band energies, 5 runs (4 atoms, 5×5×5 k-mesh): from 36 s to 1.9 min (both of those: bands at 7 k-points) on 16 vCPUs, summing to 6.8 min.", "Together these used 2.1 vCPU-hours."]}}